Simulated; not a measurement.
{"formula": "Zr4Co7Si6", "space_group": "Im-3m", "property": "relaxed structure and formation energy", "method": {"name": "r²SCAN", "program": "dft", "known_error": "On magnetic metals in our tests, it missed measured formation enthalpies by 0.08 eV per atom and volumes by 2% on average. Its competing phases and elements may have used any of our builds. Put on one zero, their energies agreed within 0.13 meV per atom in nine of ten, but about one magnetic run in fifty ended in another state."}, "notes": ["A learned potential took the relaxation's first steps, and DFT finished it. No distortion of lower symmetry was looked for, except any that an order of spins or orbitals brings, so the crystal may be unstable against one.", "The hull is built from a list of measured and predicted phases of these elements, in the same method. Most of those were relaxed by a learned potential and then loosely by DFT, which in a few left the potential's cell as it was.", "In our tests the cohesive energies of 22 transition metals missed by 0.4 eV per atom on average, and a compound carries its elements' errors in proportion.", "The states at the Fermi level are averaged over about 0.1 eV.", "A label such as Co1 counts that element's sites, in the structure's order.", "The formation energy is relative to ω-Zr (lower in r²SCAN than its usual form), ferromagnetic fcc Co (lower in r²SCAN than its usual form) and diamond Si.", "Our list of phases has no other structure of this formula, so none was compared.", "r²SCAN puts the magnetic metals Cr, Fe and Co too low in energy beside many of their compounds, so one that has been made can seem unstable, most of all where that element is among its competing phases. In our tests, the formation energies of CoSb, Co₂P, Zr₂Co, HfCo₂, FeGe, FeSi and Cr₃Si lay about 0.1 to 0.2 eV per atom above measured ones, but those of Pt's alloys with Cr or Fe (CrPt₃, FePt, FePt₃ and Fe₃Pt) lay about as far below."], "caution": "Some of these results are doubtful; see the notes after them.", "structure": {"cell": {"a": 7.695}, "sites": [["Zr", "8c", 0.25, 0.25, 0.25], ["Co", "2a", 0, 0, 0], ["Co", "12d", 0.25, 0, 0.5], ["Si", "12e", 0.3273, 0, 0]], "relaxed_in": "r²SCAN", "before_relaxation": {"source": "a calculated one from the Open Quantum Materials Database", "space_group": "Im-3m", "cell": {"a": 7.734}, "sites": [["Zr", "8c", 0.25, 0.25, 0.25], ["Co", "2a", 0, 0, 0], ["Co", "12d", 0.25, 0, 0.5], ["Si", "12e", 0.3257, 0, 0]]}}, "values": {"formation_energy_eV_per_atom": -0.712, "energy_above_hull_meV_per_atom": 22, "cohesive_energy_eV_per_atom": 5.64, "band_gap_eV": 0.0, "states_at_fermi_level_per_eV_per_atom": 0.35, "unenhanced_sommerfeld_coefficient_mJ_per_K2_per_mol_of_atoms": 0.82, "density_g_per_cm3": 6.89, "volume_Å3_per_atom": 13.4, "magnetic_order": "ferromagnetic", "kind_of_order_is_decided_in_this_method": true, "net_moment_μB_per_formula_unit": 0.87, "dimensions_of_bonding": 3, "is_polar": false, "nearest_neighbours_Å": {"Co–Si": 2.34, "Zr–Co": 2.72}, "neighbours": {"Zr": "6 Co at 2.72 Å and 6 Si at 2.78 Å [distorted cuboctahedron]", "Co1": "6 Si at 2.52 Å [octahedron]", "Co2": "4 Si at 2.34 Å, 4 Zr at 2.72 Å and 4 Co at 2.72 Å [distorted cuboctahedron]", "Si": "5 Co (4 at 2.34 and 1 at 2.52 Å), 1 Si at 2.66 Å and 4 Zr at 2.78 Å"}, "shortest_distances_of_other_pairs_Å": {"Zr–Zr": 3.85}, "lowest_mixture_of_other_formulas": [{"formula": "ZrCo2Si2", "space_group": "I4/mmm", "share_of_atoms": 0.556, "formation_energy_eV_per_atom": -0.744, "structure_is_from": "the Materials Project"}, {"formula": "ZrCoSi", "space_group": "Pnma", "share_of_atoms": 0.255, "formation_energy_eV_per_atom": -0.814, "structure_is_from": "the Materials Project"}, {"formula": "Zr6Co16Si7", "space_group": "Fm-3m", "share_of_atoms": 0.19, "formation_energy_eV_per_atom": -0.599, "structure_is_from": "the Materials Project"}], "energy_above_that_mixture_meV_per_atom": 22}, "notes_on_the_results": {"notes": ["The relaxed crystal is itself among the listed phases, one built by analogy with a form of Zr₄Co₇Ge₆.", "DFT often gives a metal weak moments that the real one lacks, so this one's may not be real."]}, "run_times": {"relaxation_and_ground_state": ["The learned potential PET-OMat, first guess at the structure, which DFT may not use (17 atoms): 7 s on 4 vCPUs (Intel Xeon).", "r²SCAN single point, 4 runs (17 atoms): from 5 s (6×6×6 k-mesh, light settings) to 17 s (256 k-points, spin-polarised, light settings) on 4 vCPUs (AMD EPYC), summing to 48 s.", "r²SCAN single point, 4 runs (spin-polarised): from 13 s (17 atoms, 8×8×8 k-mesh) to 2.0 min (68 atoms, 64 k-points, light settings) on 16 vCPUs (AMD EPYC), summing to 3.0 min.", "r²SCAN relaxation (17 atoms, 6×6×6 k-mesh, spin-polarised, 4 steps): 12 s on 16 vCPUs (AMD EPYC).", "r²SCAN single point (34 atoms, 108 k-points, spin-polarised, light settings): 3.6 min on 16 vCPUs (AMD EPYC).", "r²SCAN single point with band energies, 2 runs (17 atoms, 8×8×8 k-mesh, spin-polarised): 19 s (bands at 50 k-points) and 19 s (bands at 20 k-points) on 16 vCPUs (AMD EPYC).", "Together these used 2.0 vCPU-hours."]}}